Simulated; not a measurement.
{"formula": "MgZnZrO4", "space_group": "Imma", "property": "band gap", "method": {"name": "HSE06, without phonons or spin–orbit coupling, but for the values that name the coupling", "program": "dft", "known_error": "In our tests on crystals other than halides to which it gave 4 to 6 eV, HSE06 missed 14 measured band gaps by 0.4 eV on average, nearly always too narrow, and 28 edges of absorption by as much, either way."}, "notes": ["Coordinates of k are in the reciprocal axes of the conventional cell."], "structure": {"cell": {"a": 6.015, "b": 6.316, "c": 8.651}, "sites": [["Mg", "4c", 0.25, 0.25, 0.25], ["Zn", "4e", 0, 0.25, 0.638], ["Zr", "4a", 0, 0, 0], ["O", "8h", 0, 0.0184, 0.2393], ["O", "8i", 0.2327, 0.25, 0.0047]], "relaxed_in": "r²SCAN", "starting_structure": "a calculated one from the Alexandria database"}, "values": {"band_gap_eV": 4.91, "gap_type": "direct", "valence_top_at": "Γ", "conduction_bottom_at": "Γ", "least_direct_gap_eV": 4.91, "band_gap_with_spin_orbit_eV": 4.91}, "ground_state": {"method": "r²SCAN", "program": "dft", "energy_above_hull_meV_per_atom": 77, "band_gap_eV": 3.76, "magnetic_order": "none"}, "notes_on_the_results": {"notes": ["The valence bands are as high at a point near k = (0, 0.16, 0), to within 0.01 eV.", "Spin–orbit coupling doesn't change the gap in r²SCAN on this structure, and so is taken not to change HSE06's."]}, "run_times": {"this_property": ["HSE06 single point with band energies (14 atoms, 3×3×3 k-mesh, bands at 7 k-points): 12 s on 16 vCPUs (AMD EPYC).", "r²SCAN+SOC single point with band energies (14 atoms, 4×4×4 k-mesh, with a search for the band edges over many further k-points): 11 s on 16 vCPUs (AMD EPYC).", "Together these used 6.1 vCPU-minutes.", "Of these, the runs added for a study of the band edges with spin–orbit coupling (methods run: r²SCAN+SOC) used 2.9 vCPU-minutes.", "A calculation may also rest on runs that weren't added for it."]}}